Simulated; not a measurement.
{"formula": "CsLiPuSe3", "space_group": "Cmcm", "property": "a calculation that gave no result", "of": {"calculation": "harmonic phonons", "settings": {"functional": "r2SCAN", "listed": true}}, "method": {"name": "harmonic phonons, for the crystal as relaxed in r²SCAN+rVV10", "program": "dft"}, "notes": ["The remaining notes are on the crystal's structure and ground state.", "A partly filled 5f shell has several states in r²SCAN, and a calculation can end in one that is up to 0.1 eV per atom above the lowest, with another gap and another ranking of the magnetic orders.", "r²SCAN puts the filled 5f levels of plutonium too high and the empty ones too low, so the real gap may be much wider than r²SCAN's.", "The ground state's band edges weren't searched for again with spin–orbit coupling, so its gap with that may be too wide. The ground state's two gaps alone don't show whether spin–orbit coupling has inverted the bands.", "r²SCAN+rVV10 can choose the wrong magnetic order, or give one to a crystal that really has none."], "caution": "Some of these results are doubtful; see the notes after them.", "structure": {"cell": {"a": 4.259, "b": 15.264, "c": 10.925}, "sites": [["Cs", "4c", 0, 0.2594, 0.25], ["Li", "4c", 0, 0.5398, 0.25], ["Pu", "4a", 0, 0, 0], ["Se", "4c", 0, 0.9504, 0.25], ["Se", "8f", 0, 0.3825, 0.5468]], "relaxed_in": "r²SCAN+rVV10", "starting_structure": "a calculated one from the Open Quantum Materials Database"}, "ground_state": {"method": "r²SCAN+rVV10", "program": "dft", "energy_above_hull_meV_per_atom": 0, "magnetic_order": "antiferromagnetic", "kind_of_order_is_decided_in_this_method": false}, "notes_on_the_results": {"notes": ["The spectrum isn't settled, since shifts of the atoms by about 0.003 Å changed the energy or the moments by more than harmonic forces allow.", "The remaining notes are on the crystal's structure and ground state.", "The ground state's moments on plutonium are the spins alone, without the orbital moments that spin–orbit coupling brings. The real moments on plutonium, and their order, may be quite different, or they may vanish.", "The magnetic order is undecided, since the lowest states are too close to rank with confidence."]}, "run_times": {"this_calculation": ["r²SCAN+rVV10 single point (24 atoms, 96 k-points, spin-polarised): 3.2 min on 16 vCPUs (AMD EPYC).", "r²SCAN+rVV10 single point, 16 runs (24 atoms, 96 k-points, spin-polarised): 20 to 57 min each on 32 vCPUs, summing to 10 h.", "r²SCAN+rVV10 single point, with its SCF unconverged, 26 runs (spin-polarised): from 29 min (24 atoms, 96 k-points) to 3.7 h (48 atoms, 48 k-points) on 16 vCPUs, summing to 29 h.", "Together these used 808 vCPU-hours."]}}